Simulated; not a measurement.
{"formula": "Zr2Ti3Ge4", "space_group": "P2_1/c", "property": "electric field gradients and quadrupole couplings", "method": {"name": "r²SCAN", "program": "dft", "known_error": "In our tests on 74 crystals, 83 quadrupole couplings of various elements lay typically 10% from the measured ones, and within 25% four times in five, though small ones can be far off."}, "notes": ["The gradients are for atoms at rest. Vzz is the tensor's principal value of largest size. A coupling is the size of eQVzz/h, for the isotope's tabulated quadrupole moment Q (Stone, IAEA, INDC(NDS)-0833, 2021). A site's number counts its element's sites in the structure's order."], "caution": "Some of these results are doubtful; see the notes after them.", "values": {"sites": {"Zr": {"Vzz_1e21_V_per_m2": 2.31, "asymmetry": 0.55, "isotope": "91Zr", "quadrupole_coupling_size_MHz": 9.82, "highest_NQR_line_MHz": 2.8}, "Ti1": {"Vzz_1e21_V_per_m2": 1.37, "asymmetry": 0.53, "Vzz_axis": "at 89° to its shortest bond (to Ge)", "isotope": "49Ti", "quadrupole_coupling_size_MHz": 8.2, "highest_NQR_line_MHz": 1.71}, "Ti2": {"Vzz_1e21_V_per_m2": 1.32, "asymmetry": 0.35, "Vzz_axis": "at 47° to its shortest bond (to Ge)", "isotope": "49Ti", "quadrupole_coupling_size_MHz": 7.91, "highest_NQR_line_MHz": 1.67}, "Ge1": {"Vzz_1e21_V_per_m2": 7.2, "asymmetry": 0.56, "isotope": "73Ge", "quadrupole_coupling_size_MHz": 34.1, "highest_NQR_line_MHz": 5.54}, "Ge2": {"Vzz_1e21_V_per_m2": 7.09, "asymmetry": 0.92, "isotope": "73Ge", "quadrupole_coupling_size_MHz": 33.6, "highest_NQR_line_MHz": 5.2}}}, "structure": {"cell": {"a": 6.944, "b": 6.932, "c": 6.779, "beta": 109.82}, "sites": [["Zr", "4e", 0.3108, 0.1724, 0.4412], ["Ti", "2a", 0, 0, 0], ["Ti", "4e", 0.2494, 0.6729, 0.2548], ["Ge", "4e", 0.0067, 0.1319, 0.6358], ["Ge", "4e", 0.4189, 0.5386, 0.6505]], "relaxed_in": "r²SCAN", "starting_structure": "a calculated one from the Alexandria database"}, "ground_state": {"method": "r²SCAN", "program": "dft", "energy_above_hull_meV_per_atom": 0, "magnetic_order": "none"}, "notes_on_the_results": {"notes": ["At Zr, Ge1 and Ge2, a coarser mesh of k-points may change the gradient by up to a quarter, or by 0.04 × 10²¹ V/m² where it is small.", "Where the asymmetry is near 1, Vzz's sign and axis say little."]}, "run_times": {"this_property": ["r²SCAN single point with electric field gradients, 2 runs (18 atoms): 18 s (280 k-points) and 34 s (630 k-points) on 16 vCPUs (AMD EPYC)."]}}